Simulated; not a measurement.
{"formula": "Fe10O9F11", "space_group": "P1", "property": "refractive index and optical absorption", "method": {"name": "r²SCAN+U by independent particles, moved to HSE06's gap, without excitons, local fields, phonons or spin–orbit coupling", "program": "dft", "known_error": "We have no test on magnets, and in our tests on 54 other crystals with direct gaps over 1.2 eV, it missed the refractive index measured below the gap by 3% on average."}, "notes": ["In a magnet one shift for all transitions is crude, and those within an ion's own shell, which colour many such crystals, are missing.", "The onsets share the error of HSE06's gap. In our tests on 44 magnetic insulators of 3d metals, HSE06 missed the measured gap, mostly an edge of absorption, by 0.7 eV on average, and was usually too wide.", "Coordinates of k are in the reciprocal axes of the conventional cell.", "The remaining notes are on the crystal's structure and ground state.", "In our tests on five chlorides and bromides, the gap in r²SCAN with a U was up to 1.5 eV too narrow. We have tested no fluoride, whose gap may be several eV too narrow.", "r²SCAN+U can choose the wrong magnetic order, or give one to a crystal that really has none."], "caution": "Some of these results are doubtful; see the notes after them.", "values": {"refractive_index_at_long_wavelengths": 2.02, "electronic_permittivity": 4.07, "refractive_index_at_589_nm": 2.12, "refractive_index_at_589_nm_by_polarisation": {"at 32° from a": 1.99, "nearly perpendicular to the ab plane": 2.16, "at 34° from b": 2.18}, "birefringence_at_long_wavelengths": 0.191, "birefringence_at_589_nm": 0.188, "abbe_number": null, "onset_of_direct_absorption_at_1_per_μm_eV": 1.74, "onset_above_band_gap_eV": 0.05, "onset_of_direct_absorption_at_10_per_μm_eV": 3.39, "direct_absorption_at_589_nm_per_μm": 0.067, "efficiency_of_an_ideal_solar_cell_0.5_μm_thick_by_direct_absorption_percent": 10.0}, "structure": {"cell": {"a": 4.664, "b": 4.687, "c": 15.292, "alpha": 90.35, "beta": 90.36, "gamma": 91.61}, "sites": [["Fe", "1a", 0, 0, 0], ["Fe", "1a", -0.0001, 0.0018, 0.8035], ["Fe", "1a", 0.4117, 0.5091, 0.1038], ["Fe", "1a", 0.4124, 0.502, 0.9019], ["Fe", "1a", 0.416, 0.5151, 0.7006], ["Fe", "1a", 0.4393, 0.4749, 0.31], ["Fe", "1a", 0.4655, 0.5005, 0.4948], ["Fe", "1a", 0.9204, 0.9457, 0.6096], ["Fe", "1a", 0.9484, -0.0084, 0.4024], ["Fe", "1a", 0.9899, 0.0144, 0.195], ["O", "1a", 0.1392, 0.7971, 0.7039], ["O", "1a", 0.1532, 0.81, 0.1002], ["O", "1a", 0.1547, 0.8054, 0.9017], ["O", "1a", 0.251, 0.2904, 0.4048], ["O", "1a", 0.262, 0.3104, 0.0022], ["O", "1a", 0.2621, 0.3105, 0.2024], ["O", "1a", 0.2629, 0.3083, 0.8008], ["O", "1a", 0.6304, 0.6693, 0.6036], ["O", "1a", 0.6519, 0.6863, 0.4], ["F", "1a", 0.1444, 0.7817, 0.5118], ["F", "1a", 0.1604, 0.7973, 0.293], ["F", "1a", 0.2274, 0.2798, 0.6036], ["F", "1a", 0.656, 0.7068, 0.0013], ["F", "1a", 0.6523, 0.7051, 0.803], ["F", "1a", 0.6627, 0.7065, 0.1989], ["F", "1a", 0.7399, 0.179, 0.5137], ["F", "1a", 0.7439, 0.1874, 0.705], ["F", "1a", 0.7581, 0.2051, 0.0992], ["F", "1a", 0.7545, 0.1939, 0.291], ["F", "1a", 0.76, 0.2017, 0.9016]], "relaxed_in": "r²SCAN+U (U = 2.5 eV on Fe)", "starting_structure": "a calculated one from the Materials Project"}, "ground_state": {"method": "r²SCAN+U", "program": "dft", "energy_above_hull_meV_per_atom": 23, "magnetic_order": "ferrimagnetic"}, "notes_on_the_results": {"notes": ["Every transition is moved up by 0.52 eV, which makes the least direct gap 1.74 eV, as in HSE06. The band gap in HSE06 is 1.69 eV, and without phonons nothing is absorbed between the two.", "The transition across r²SCAN+U's least direct gap, at the zone-boundary point k = (0, 0.5, 0), is forbidden or nearly so: its Kane energy 2|p|²/m is under 0.01 eV. No transition at that point up to 3.0 eV higher has a mean Kane energy of 1 eV.", "Some polarisation reaches 1 per μm at 1.74 eV, but from 1.96 to 2.68 eV none does, and only at 3.04 eV do they all. The first polarisation lies at 3° from c and the last at 43° from b, 84° apart. In between, the strongest absorption falls back to 0.00 per μm, at 2.50 eV.", "Up to 9 eV, the mean ε₂, smoothed by 0.1 eV, has peaks of 4.2 at 4.0 eV and 3.3 at 7.2 eV.", "Light of 589 nm lies above the direct gap, so the index there is the real part of a complex one, which we haven't tested and which can change fast with the wavelength. The mean index rises by 0.1712 from 656 to 486 nm, for an Abbe number of 6.5, which doesn't count, since the crystal absorbs at or near those wavelengths.", "Sunlight (AM1.5G) offers 22.9 mA/cm² above the band gap of 1.69 eV, of which a film 500 nm thick on a mirror, with no reflection at its front, absorbs 8.0 by direct transitions. With only the radiative loss of a perfect absorber with that gap, a film's efficiency would be 10.0%.", "A weaker band lies below the main absorption, and the onset at 1 per μm may be either's."]}, "run_times": {"this_property": ["HSE06 single point with band energies (30 atoms, 30 k-points, bands at 8 k-points, spin-polarised): 2.2 min on 16 vCPUs (AMD EPYC).", "r²SCAN+U single point with independent-particle optics (30 atoms, 112 k-points, 56-point k-mesh for the optics, 274 bands, k·p interpolation between the k-points, spin-polarised): 4.5 min on 16 vCPUs (Intel Xeon).", "r²SCAN+U single point with independent-particle optics (30 atoms, 112 k-points, 1 k-point for the optics, 87 empty bands, spin-polarised): 6.0 min on 16 vCPUs (Intel Xeon).", "Together these used 3.4 vCPU-hours."]}}